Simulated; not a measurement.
{"formula": "CrFe2Pt", "space_group": "P4/mmm", "property": "magnetic ground state among collinear orders", "method": {"name": "r²SCAN", "program": "dft", "known_error": "On metals of V to Ni other than oxides and halides in our tests, it told rightly whether a magnet has a net moment or is an antiferromagnet in 82 of 96, made strong magnets' net moments 14% too large on average, and gave moments to 13 of 22 that have no magnetic order. Its competing phases and elements may have used one too. Put on one zero, their energies agreed within 0.13 meV per atom in nine of ten, but about one magnetic run in fifty ended in another state."}, "notes": ["The moments are spins alone, and a site's is that within a sphere whose radius is about 0.4 of its atom's shortest bond.", "The values with spin–orbit coupling rest on a further run, with no atom moved and the spins started along c. All the others leave it out.", "Moments that are too large can reverse the polarisation's sign, as they do in iron.", "r²SCAN puts the magnetic metals Cr, Fe and Co too low in energy beside many of their compounds, so one that has been made can seem unstable, most of all where that element is among its competing phases.", "In our tests r²SCAN made most magnetic metals' net moments too large, a few by over half. A weak moment can be several times too large, and even a large one may not be real."], "caution": "Some of these results are doubtful; see the notes after them.", "structure": {"cell": {"a": 3.711, "c": 3.824}, "sites": [["Cr", "1a", 0, 0, 0], ["Fe", "2e", 0, 0.5, 0.5], ["Pt", "1c", 0.5, 0.5, 0]], "relaxed_in": "r²SCAN", "starting_structure": "a calculated one from the Alexandria database"}, "values": {"magnetic_order": "ferrimagnetic", "kind_of_order_is_decided_in_this_method": true, "net_moment_μB_per_formula_unit": 1.93, "magnetisation_T": 0.43, "site_moments_μB": {"Cr": -3.21, "Fe": 2.79, "Pt": 0.08}, "spin_polarisation_at_fermi_level_percent": -72, "with_spin_orbit": {"sizes_of_spin_moments_μB": {"Cr": 3.2, "Fe": 2.79}, "net_spin_moment_μB_per_formula_unit": 1.94}, "without_it_on_the_same_k_points": {"sizes_of_spin_moments_μB": {"Cr": 3.21, "Fe": 2.79}, "net_spin_moment_μB_per_formula_unit": 1.92}, "list_of_orders": [{"order": "the ground state's order (spins opposed in none of the Fe–Fe pairs at 2.62 Å, all of the Cr–Fe pairs at 2.66 Å and none of the Cr–Cr pairs at 3.82 Å)", "energy_meV_per_magnetic_atom": -415}, {"order": "spins opposed in none of the Fe–Fe pairs at 2.62 Å, half of the Cr–Fe pairs at 2.66 Å and all of the Cr–Cr pairs at 3.82 Å", "energy_meV_per_magnetic_atom": -177}, {"order": "spins opposed in all of the Fe–Fe pairs at 2.62 Å, half of the Cr–Fe pairs at 2.66 Å and all of the Cr–Cr pairs at 3.82 Å", "energy_meV_per_magnetic_atom": -104}, {"order": "parallel spins", "energy_meV_per_magnetic_atom": 0}]}, "ground_state": {"method": "r²SCAN", "program": "dft", "energy_above_hull_meV_per_atom": 28}, "notes_on_the_results": {"notes": ["By their coarse meshes of k-points, the list's energies can be several meV off.", "The polarisation is averaged over about 0.1 eV, and is negative since it favours the minority spin.", "Spins are parallel out to 2.62 Å, and opposed in all of the Cr–Fe pairs at 2.66 Å and in none of the Cr–Cr pairs at 3.71 Å.", "This is the lowest state found from 16 collinear starts. The list's distances and energies, per Cr or Fe atom, are from rougher runs with fewer k-points, on one structure close to the final one. With the two compared states relaxed and with the full k-points, this state lies 376 meV per Cr or Fe atom below parallel spins. The list leaves out further states, from −75 up."]}}